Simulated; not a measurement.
{"formula": "Rb2PrPmSe4", "space_group": "P2/m", "property": "orbital make-up of the electronic states", "method": {"name": "r²SCAN+rVV10, with Löwdin's projections of the states", "program": "our DFT code", "known_error": "In our tests on 61 crystals, our DFT code and VASP agreed within 0.05 eV on a centre and 1 point on a share nine times in ten, but another choice of orbitals often changes a share by 10 to 60% of itself, and typically moves a centre by 0.1 eV, or by 0.3 for an early metal's d and 0.7 for a metal's p."}, "notes": ["Our DFT code projects the states on free atoms' orbitals, made orthogonal by Löwdin's method, and our own script averages over energy, so counts and shares are approximate.", "A shell's centre is the mean energy of the middle 80% of its filled states, over all its element's atoms, and its marks are the means around their 10% and 90% points. Its count includes its share of the bonds, so a formally empty shell has one too.", "Energies are from the valence-band top, and states are counted down to −17 eV. A shell may have gaps between its marks, so its centre is a mean and needn't be a level. Weight in a distant band can pull a mark far out, and the centre too.", "The shares of the highest filled and the lowest empty state are means over any states that are degenerate with them. Those within 0.3 eV can differ, since a flatter band nearby can outweigh that state.", "The rest of the states lies in shells that aren't named, such as most elements' outer s, or in no orbital, as between the atoms. Most metals' empty p shells aren't projected on, so their neighbours' counts and shares take in part of that weight.", "The d shells of Pr and Pm are wide enough to take in part of the neighbours' states, so their weight in the filled states can be too high.", "These states are calculated without spin–orbit coupling, which would split Rb 4p and Se 4p.", "The remaining notes are on the crystal's structure and ground state.", "Pr and Pm are calculated as trivalent, with their 4f electrons held in the core, so those moments and levels are left out. Their PAW files are pslibrary's, regenerated with an added f projector that was set by agreement with VASP.", "The gap in r²SCAN+rVV10 is usually too narrow, but the 4f levels that are left out, above all Pr's and Tb's, can really lie inside a wide gap, and make the real one narrower still."], "values": {"filled_shells": {"Rb 4p": {"electrons_per_atom": 6.0, "centre_eV": -10.3, "lower_mark_eV": -10.7, "upper_mark_eV": -10.1}, "Pr 5d": {"electrons_per_atom": 1.8, "centre_eV": null, "lower_mark_eV": null, "upper_mark_eV": -1.0}, "Pm 5d": {"electrons_per_atom": 1.8, "centre_eV": null, "lower_mark_eV": null, "upper_mark_eV": -1.0}, "Se 4p": {"electrons_per_atom": 4.9, "centre_eV": -1.33, "lower_mark_eV": -2.3, "upper_mark_eV": -0.5}}, "shares_within_0.3_eV_of_the_valence_band_top_percent": {"Se 4p": 95, "Pr 5d": 1, "Pm 5d": 1, "the rest": 2}, "shares_within_0.3_eV_of_the_conduction_band_bottom_percent": {"Pr 5d": 40, "Pm 5d": 36, "Se 4p": 8, "the rest": 16}, "shares_of_the_highest_filled_state_percent": {"Se 4p": 99, "the rest": 1}, "shares_of_the_lowest_empty_state_percent": {"Pm 5d": 43, "Pr 5d": 34, "Se 4p": 7, "the rest": 16}}, "structure": {"cell": {"a": 7.513, "b": 4.337, "c": 8.301, "beta": 107.55}, "sites": [["Rb", "1a", 0, 0, 0], ["Rb", "1e", 0.5, 0.5, 0], ["Pr", "1f", 0, 0.5, 0.5], ["Pm", "1g", 0.5, 0, 0.5], ["Se", "2m", 0.2382, 0, 0.7046], ["Se", "2n", 0.2689, 0.5, 0.297]], "relaxed_in": "r²SCAN+rVV10", "starting_structure": "a calculated one from the Alexandria database"}, "ground_state": {"method": "r²SCAN+rVV10", "program": "our DFT code", "energy_above_hull_meV_per_atom": 1, "magnetic_order_without_4f_moments": "none"}, "notes_on_the_results": {"notes": ["Part of Pr 5d lies far down, among the s bands, which pull its lower mark down to −9.5 eV, and can pull its centre too, which comes out at −2.25 eV, so neither is given as a value.", "Part of Pm 5d lies far down, among the s bands, which pull its lower mark down to −9.6 eV, and can pull its centre too, which comes out at −2.27 eV, so neither is given as a value.", "The highest energy at which Rb 4p holds most of the states is −9.89 eV, and the next band begins 7.00 eV above that."]}, "run_times": {"this_property": ["Our DFT code, r²SCAN+rVV10 single point with density of states (8 atoms, 96 k-points, 728-point k-mesh for the density of states): 49 s on 16 vCPUs (Intel Xeon)."]}}